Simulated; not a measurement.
{"formula": "LaCrS3", "space_group": "Pnma", "property": "lattice thermal conductivity", "of": {"temperature_K": 300}, "method": {"name": "the phonons' Boltzmann equation with three-phonon, four-phonon and isotope scattering but none by spins, and wave-like tunnelling between branches, on forces from r²SCAN", "program": "The DFT code, phono3py 4.13 and FourPhonon 1.3, with our own scripts for the force constants", "known_error": "In our test of r²SCAN near 300 K on 44 crystals that are bonded in three dimensions, it lay typically 13% above single crystals' measured values and 50% above polycrystals', and one in ten was off by a factor of 2. None of those was a metal or a magnet, or held hydrogen."}, "notes": ["The crystal is taken as perfectly ordered, and any mixing of its elements on one kind of site, as in a solid solution, would usually lower the conductivity, and greatly if their masses differ widely.", "The conductivity is a mean over directions, for the perfect lattice as it is at 0 K, whether or not that survives to this temperature.", "The force constants were fitted to the forces in 70 randomly displaced supercells, with Born charges found by perturbation theory with PBEsol+U, on the crystal as relaxed in that, with a U of 2.8 eV on Cr.", "The forces are those of the antiferromagnetic state that was calculated, at 0 K. Heat that the spins carry is left out, and so is their scattering of phonons. That scattering would lower the lattice's part, above all where the spins are disordered. In our test at 300 K, MnF₂, MnO and MnTe, and NiO and Fe₂O₃ with a U, came out at 0.7 to 1.4 times their measured conductivities, but Cr₂O₃ at 3.4 times.", "The strongest bonds set the cubic forces' share, which says little of a loosely held atom.", "The carriers' medians are weighted by the heat that each mode carries, and that of the free path needn't be the product of the other two. These medians follow whichever modes still carry the heat, so more scattering can raise them.", "The carriers' speed along a direction is only its part that way, and the figures that name no direction are of the mean.", "Branches are counted from the lowest at each wavevector.", "The phonons' mesh has 273 wavevectors, and a listed mode's share of the heat is that of all its equivalent wavevectors together. The modes nearest Γ also stand for the longer waves that the mesh misses, so their shares, and those of the lowest frequencies, depend on the mesh.", "Tunnelling between branches is in the conductivity, and is left out of the shares of the heat and of the medians.", "The grains' walls are taken to scatter every phonon. The values by axis within one grain have the bulk crystal's tunnelling.", "An element's sites are numbered in the order in which the structure lists them.", "The heat capacity and the diffusivity too are the vibrations' alone.", "Wavevectors q are in the reciprocal axes of the conventional cell.", "The remaining notes are on the crystal's structure and ground state.", "r²SCAN can choose the wrong magnetic order, or give one to a crystal that really has none."], "caution": "The crystal's structure or ground state is in some doubt; see the notes after the results.", "values": {"conductivity_W_per_m_K": 5.0, "conductivity_by_axis_W_per_m_K": {"a": 3.5, "b": 7.7, "c": 3.9}, "isotopically_pure_conductivity_W_per_m_K": 5.1, "conductivity_in_100_nm_grains_W_per_m_K": 3.4, "conductivity_by_axis_within_one_100_nm_grain_W_per_m_K": {"a": 2.2, "b": 5.7, "c": 2.3}, "frequency_below_which_heat_is_carried_in_100_nm_grains_cm-1": {"50%": 87, "90%": 193}, "percent_of_heat_by_the_lowest_three_branches_in_100_nm_grains": 36, "lattice_thermal_diffusivity_mm2_per_s": 2.6, "isochoric_heat_capacity_MJ_per_m3_K": 1.9, "heat_carriers": {"median_free_path_nm": 37, "median_speed_km_per_s": 2.8, "median_lifetime_ps": 11, "percent_of_heat_capacity_that_carries_half_the_heat": 0.99}, "heat_carriers_along_the_best_direction": {"median_speed_km_per_s": 2.0, "median_lifetime_ps": 7.4, "percent_of_heat_capacity_that_carries_half_the_heat": 1.9}, "heat_carriers_along_the_worst_direction": {"median_speed_km_per_s": 2.0, "median_lifetime_ps": 15, "percent_of_heat_capacity_that_carries_half_the_heat": 0.36}, "frequency_below_which_heat_is_carried_cm-1": {"50%": 61, "90%": 169}, "percent_of_heat_by_frequency_cm-1": {"0 to 50": 36, "50 to 75": 23, "75 to 100": 10, "100 to 125": 9, "125 to 150": 8, "150 to 175": 5, "175 to 200": 3, "200 to 225": 1, "225 to 250": 1, "over 250": 5}, "percent_of_heat_by_branch": {"1": 18, "2": 16, "3": 16, "4": 5, "5": 10, "6": 1, "7 to 60": 34}, "modes_that_carry_the_most_heat": [{"branch": 3, "at": "q = (0, 1/13, 0)", "equivalent_wavevectors": 2, "frequency_cm-1": 40, "speed_km_per_s": 5.8, "lifetime_ps": 45, "percent_of_heat": 4.1}, {"branch": 3, "at": "q = (0, 0, 1/3)", "equivalent_wavevectors": 2, "frequency_cm-1": 48, "speed_km_per_s": 5.5, "lifetime_ps": 29, "percent_of_heat": 3.3}, {"branch": 3, "at": "q = (1/7, 0, 0)", "equivalent_wavevectors": 2, "frequency_cm-1": 31, "speed_km_per_s": 5.0, "lifetime_ps": 50, "percent_of_heat": 2.9}, {"branch": 1, "at": "q = (1/7, 1/13, 0)", "equivalent_wavevectors": 4, "frequency_cm-1": 28, "speed_km_per_s": 3.0, "lifetime_ps": 63, "percent_of_heat": 2.6}, {"branch": 3, "at": "q = (1/7, 1/13, 0)", "equivalent_wavevectors": 4, "frequency_cm-1": 52, "speed_km_per_s": 5.5, "lifetime_ps": 17, "percent_of_heat": 2.3}, {"branch": 5, "at": "q = (1/7, 1/13, 1/3)", "equivalent_wavevectors": 8, "frequency_cm-1": 69, "speed_km_per_s": 4.8, "lifetime_ps": 10, "percent_of_heat": 2.2}, {"branch": 2, "at": "q = (1/7, 1/13, 1/3)", "equivalent_wavevectors": 8, "frequency_cm-1": 42, "speed_km_per_s": 3.2, "lifetime_ps": 23, "percent_of_heat": 2.2}, {"branch": 5, "at": "q = (1/7, 0, 1/3)", "equivalent_wavevectors": 4, "frequency_cm-1": 58, "speed_km_per_s": 5.2, "lifetime_ps": 15, "percent_of_heat": 2.2}], "heat_capacity_weighted_anharmonic_linewidth_percent_of_frequency": 0.96, "cubic_forces_at_classical_thermal_displacements_percent_of_harmonic": 15, "four_phonon_percent_of_heat_carrying_phonons_scattering": 4, "tunnelling_percent_of_conductivity": 3}, "structure": {"cell": {"a": 7.837, "b": 3.817, "c": 13.259}, "sites": [["La", "4c", 0.088, 0.25, 0.1706], ["Cr", "4c", 0.3454, 0.25, 0.9475], ["S", "4c", 0.1981, 0.25, 0.7896], ["S", "4c", 0.3337, 0.25, 0.5043], ["S", "4c", 0.4833, 0.25, 0.1076]], "relaxed_in": "r²SCAN", "starting_structure": "a calculated one from the Materials Project"}, "ground_state": {"method": "r²SCAN", "program": "dft", "energy_above_hull_meV_per_atom": 0, "magnetic_order": "antiferromagnetic"}, "notes_on_the_results": {"notes": ["The conductivity would be 5% higher without four-phonon scattering, and unchanged in the relaxation-time approximation.", "Our own correction for the longest sound waves, which phono3py's mesh samples poorly, gives 15% of the conductivity.", "Tunnelling isn't calculated again for the mean values without four-phonon scattering, with one isotope of each element and in grains, but is held at 0.17 W/(m K).", "By the fitted force constants, the lowest optical mode at Γ is 65 cm⁻¹, moving the atoms mostly along a, with 89% of its kinetic energy on La and 10% on S; and the lowest mode of the waves that double the cell, at q = (0, 0, 1/2), is 39 cm⁻¹, moving the atoms mostly along a, with 55% of its kinetic energy on La, 29% on S (10% on S1) and 16% on Cr. Under 40 cm⁻¹ the fit can be off by tens of cm⁻¹, and can hide a weak instability.", "A separate calculation of its harmonic spectrum, by frozen waves, found no imaginary mode at its own wavevectors.", "The remaining notes are on the crystal's structure and ground state.", "Without a U, the gap in r²SCAN of a compound with moments on an open d shell can be several times too narrow."]}, "run_times": {"this_property": ["Drawing of randomly displaced supercells: 2 s on 4 vCPUs (AMD EPYC).", "r²SCAN single point, 74 runs (spin-polarised): from 28 s (60 atoms, 2×2×2 k-mesh) to 3.0 min (80 atoms, 2×2×2 k-mesh) on 16 vCPUs, summing to 83 min.", "PBEsol+U single point, 12 runs (20 atoms, spin-polarised): from 16 s (16 k-points, light settings) to 37 s (24 k-points) on 4 vCPUs (AMD EPYC), summing to 5.3 min.", "PBEsol+U single point, 2 runs (20 atoms, spin-polarised): 33 s (120 k-points) and 40 s (128 k-points) on 16 vCPUs (AMD EPYC).", "PBEsol+U search for the lowest filling of the orbitals, 2 runs (20 atoms, 8 k-points, spin-polarised, light settings): 16 to 27 s each on 4 vCPUs (AMD EPYC).", "PBEsol+U relaxation (20 atoms, 48 k-points, spin-polarised, 5 steps): 27 s on 16 vCPUs (AMD EPYC).", "PBEsol+U single point with band energies, 2 runs (20 atoms, 120 k-points, spin-polarised): 33 s (bands at 4 k-points) and 86 s (bands at 96 k-points) on 16 vCPUs (AMD EPYC).", "PBEsol+U DFPT permittivity and Born charges with their ground state (20 atoms, 120 k-points, 1,200-point k-mesh for the field's response in a reduced basis, spin-polarised): 16 min on 32 vCPUs (AMD EPYC).", "phono3py and FourPhonon, phonon Boltzmann transport with three-phonon scattering and randomly sampled four-phonon processes, after a fit of force constants to given forces (20 atoms, 273 three-phonon q-points): 5.3 min on 16 vCPUs (AMD EPYC).", "Together these used 33 vCPU-hours."]}}